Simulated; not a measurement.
{"material": "ZrO2 with Ag on 6.25% of the cation sites and compensating vacancies on 4.69% of the O sites, stress-free", "series": ["Fluorite oxides with 2 Ag on cation sites and 3 anion vacancies, in a cell of 32 formula units, stress-free: the host changes", "ZrO2 with 2 X on cation sites and 3 anion vacancies, in a cell of 32 formula units, stress-free: the element X changes"], "method": "Plane-wave PAW DFT in our DFT code, with static nuclei, in a neutral periodic cell of 32 formula units, Zr30Ag2O61. Structures were searched with the learned potential PET-MAD, which also proposed the steps, and relaxed on r²SCAN+rVV10's forces at the k-point (¼, ¼, ¼). Values in r²SCAN, PBEsol and LDA are each relaxed again in that functional, on its own lattice, and HSE06's are single points on the r²SCAN+rVV10 structures. Energies, gaps and charges are taken on four k-points that include Γ, after a search for lower electronic states, which also tries spin in the main method, and in the others if the gap is narrow. A gap is between the last filled and the first empty level there, a defect's included. The smooth cutoff is centred at 570 eV, or 510 eV in HSE06. The cell's edges are free and its angles held, but for the monoclinic phase's own. The polar phase's long axis is a, its polar and spacer layers alternate along b, and its polar axis is c. Space groups are those of the pure oxides. Each phase was tested for a plateau by relaxing its atoms further, towards 0.001 eV/Å, and then its cell if they moved, and any fall of over 0.5 meV per formula unit was kept. The cations are in one fixed quasi-random arrangement. Coordinations are Hoppe's effective ones, with their weighted bond lengths. PET-MAD tried each compensating vacancy or guest anion on each site in turn, separately in each stress-free phase. With several such vacancies that reaches only a few of their arrangements, so a phase's lowest one may lie several to tens of meV per formula unit under the one that is given. The search for the tetragonal phase leans against forms in which Hf and Zr lose their eighth bond, and of two searches for a sevenfold phase, one that keeps it whole is preferred to one that half collapses. Two cells' levels are lined up by the mean electrostatic potential at their O atoms. There is no vibrational, surface or interface energy.", "known_errors": ["The checks against measurements give mean differences, for r²SCAN+rVV10 unless another method is named. Our marks were set beforehand. A value's is in brackets, and changes between compositions or stresses have to be within 50% of their size, with 80% going the right way.", "The polar phase's lattice constants, against measured ones of HfO2 with Ce, Y or Zr and of ZrO2: 0.6% off on 16 values (mark 1%). This met our marks.", "The HSE06 gap, against a film of Hf0.5Zr0.5O2: 6% too high on 1 value (mark 10%). This met our marks.", "The tetragonal phase's energy over the monoclinic's at 0 K, against the heats of that change in hot HfO2 and ZrO2: 28% too high on 2 values (mark 30%); the change is 98% off. This missed our marks.", "Whether the dopants with which one lab found a high remanent polarisation (Y, La, Sr, Ba, Nd, Sm and Er) favour polar over monoclinic HfO2, at 6.25%, more than those with a low one (Al, Ga, In, Mg, Co and Ni): 42 of 42 pairs go the right way. This met our marks. The order within either group wasn't tested.", "Which way HfO2's phases move with more Y, Sr, Ba, Mg or Ce, against experiment: 5 of 6 go the right way. This met our marks. The wrong one is Mg's.", "Other dopants weren't checked, nor the effects of vacancies or strain.", "VASP's r²SCAN+rVV10 differs by 6% on 23 energies (of 36 meV per formula unit on average).", "In undoped crystals, on 33 energies (of 47 meV per formula unit on average), the differences from the RPA are 6% for r²SCAN+rVV10, 33% for r²SCAN, 13% for PBEsol, 35% for LDA and 50% for HSE06.", "A doped cell's stress-free phases are searched twice, the second time harder. So a lower form may remain.", "Another quasi-random arrangement of the dopants changed 84 energies between phases by 24% on average, and 28 meV per formula unit at most."], "energy_over_the_monoclinic_phase_meV_per_formula_unit": {"antipolar orthorhombic (Pbca)": {"r²SCAN+rVV10": 18.1, "r²SCAN": 35.9, "PBEsol": 38.4, "LDA": 26.7, "HSE06": 50.5, "methods_agree_on_the_sign": "yes"}, "tetragonal (P4₂/nmc)": {"r²SCAN+rVV10": 1.8, "r²SCAN": 18.3, "PBEsol": 22.0, "LDA": -5.7, "HSE06": 32.7, "methods_agree_on_the_sign": "no"}}, "lowest_of_these": {"r²SCAN+rVV10": "monoclinic or tetragonal (within 2 meV)", "r²SCAN": "monoclinic", "PBEsol": "monoclinic", "LDA": "tetragonal", "HSE06": "monoclinic"}, "r²SCAN+rVV10_over_the_polar_phase_in_two_other_quasi_random_arrangements_searched_once_meV_per_formula_unit": [{"monoclinic": -2.9, "antipolar": -19.4, "tetragonal": -48.4}, {"monoclinic": -10.5, "antipolar": 19.5, "tetragonal": -21.1}], "phases": {"polar orthorhombic (Pca2₁)": {"search": "PET-MAD relaxed 483 starts, of which 193 kept this phase, and r²SCAN+rVV10 refined 7.", "not_found": "In r²SCAN+rVV10 it relaxed to a structure nearer to the tetragonal phase. It ended 0.30 Å rms from the pure tetragonal phase, with 3 atoms over 0.7 Å from its sites, and 16% of the way to the antipolar phase. That end lies at +0.9 meV per formula unit from the monoclinic phase."}, "monoclinic (P2₁/c)": {"search": "PET-MAD relaxed 211 starts, of which 211 kept this phase, and r²SCAN+rVV10 refined 7.", "r²SCAN+rVV10": {"a_b_c_A": [5.32, 5.141, 5.216], "angles_deg": [90.0, 90.0, 99.2], "volume_per_cation_site_A3": 35.21, "by_element": {"Ag": {"coordination": 3.6, "bond_A": 2.266, "bader_charge_e": 0.63}, "Zr": {"coordination": 6.5, "bond_A": 2.132, "bader_charge_e": 2.67}, "O": {"coordination": 3.3, "bond_A": 2.135, "bader_charge_e": -1.33}}}, "r²SCAN": {"a_b_c_A": [5.346, 5.161, 5.22], "angles_deg": [90.0, 90.0, 99.3]}, "PBEsol": {"a_b_c_A": [5.316, 5.138, 5.201], "angles_deg": [90.0, 90.0, 99.6]}, "LDA": {"a_b_c_A": [5.265, 5.096, 5.167], "angles_deg": [90.0, 90.0, 99.6]}, "gap_eV": {"r²SCAN+rVV10": 2.65, "r²SCAN": 2.67, "PBEsol": 2.26, "LDA": 2.16, "HSE06": 3.79}, "lowest_sites_found": [{"what": "anion vacancy", "bonded_sites": ["Ag", "Zr", "Zr"], "nearest_dopant_A": 2.1, "nearest_vacancy_A": 4.8}, {"what": "anion vacancy", "bonded_sites": ["Ag", "Zr", "Zr"], "nearest_dopant_A": 2.0, "nearest_vacancy_A": 2.9}, {"what": "anion vacancy", "bonded_sites": ["Ag", "Zr", "Zr"], "nearest_dopant_A": 2.1, "nearest_vacancy_A": 2.9}]}, "antipolar orthorhombic (Pbca)": {"search": "PET-MAD relaxed 243 starts, of which 213 kept this phase, and r²SCAN+rVV10 refined 4.", "r²SCAN+rVV10": {"a_b_c_A": [5.257, 5.022, 5.131], "volume_per_cation_site_A3": 33.86, "by_element": {"Ag": {"coordination": 5.2, "bond_A": 2.429, "bader_charge_e": 0.64}, "Zr": {"coordination": 6.5, "bond_A": 2.136, "bader_charge_e": 2.68}, "O": {"coordination": 3.3, "bond_A": 2.138, "bader_charge_e": -1.34}}}, "r²SCAN": {"a_b_c_A": [5.268, 5.038, 5.146]}, "PBEsol": {"a_b_c_A": [5.244, 5.013, 5.118]}, "LDA": {"a_b_c_A": [5.204, 4.975, 5.075]}, "gap_eV": {"r²SCAN+rVV10": 2.87, "r²SCAN": 2.95, "PBEsol": 2.48, "LDA": 2.38, "HSE06": 3.99}, "lowest_sites_found": [{"what": "anion vacancy", "bonded_sites": ["Ag", "Zr", "Zr"], "nearest_dopant_A": 2.1, "nearest_vacancy_A": 2.7}, {"what": "anion vacancy", "bonded_sites": ["Ag", "Zr", "Zr"], "nearest_dopant_A": 2.0, "nearest_vacancy_A": 2.7}, {"what": "anion vacancy", "bonded_sites": ["Ag", "Zr", "Zr"], "nearest_dopant_A": 2.0, "nearest_vacancy_A": 4.7}]}, "tetragonal (P4₂/nmc)": {"search": "PET-MAD relaxed 259 starts, of which 239 kept this phase, and r²SCAN+rVV10 refined 18.", "r²SCAN+rVV10": {"a_b_c_A": [5.168, 5.107, 5.099], "volume_per_cation_site_A3": 33.65, "by_element": {"Ag": {"coordination": 5.0, "bond_A": 2.384, "bader_charge_e": 0.66}, "Zr": {"coordination": 6.6, "bond_A": 2.148, "bader_charge_e": 2.69}, "O": {"coordination": 3.4, "bond_A": 2.154, "bader_charge_e": -1.34}}, "rms_shift_from_the_pure_phase_A": 0.23, "share_of_Hf_and_Zr_with_eight_bonds_of_those_that_vacancies_allow": 0.85}, "r²SCAN": {"a_b_c_A": [5.194, 5.126, 5.124]}, "PBEsol": {"a_b_c_A": [5.147, 5.094, 5.086]}, "LDA": {"a_b_c_A": [5.084, 5.054, 5.05]}, "gap_eV": {"r²SCAN+rVV10": 3.12, "r²SCAN": 3.33, "PBEsol": 2.7, "LDA": 2.56, "HSE06": 4.32}, "lowest_sites_found": [{"what": "anion vacancy", "bonded_sites": ["Ag", "Zr", "Zr", "Zr"], "nearest_dopant_A": 2.1, "nearest_vacancy_A": 3.3}, {"what": "anion vacancy", "bonded_sites": ["Ag", "Zr", "Zr", "Zr"], "nearest_dopant_A": 2.1, "nearest_vacancy_A": 3.3}, {"what": "anion vacancy", "bonded_sites": ["Ag", "Zr", "Zr", "Zr"], "nearest_dopant_A": 2.1, "nearest_vacancy_A": 5.3}]}, "non-polar orthorhombic (Pbcn)": {"search": "PET-MAD relaxed 507 starts, of which 0 kept this phase, and r²SCAN+rVV10 refined 2.", "not_found": "In r²SCAN+rVV10 it relaxed to a structure nearer to the tetragonal phase. It ended 0.30 Å rms from the pure tetragonal phase, with 1 atom over 0.7 Å from its sites, and 19% of the way to the antipolar phase. That end lies at -0.8 meV per formula unit from the monoclinic phase."}}, "r²SCAN+rVV10_structure_of_the_polar_start's_end": {"cell_A": [[10.324, 0.0, 0.0], [0.0, 10.226, 0.0], [0.0, 0.0, 10.209]], "fractional_positions": {"Ag": "0.9914 0.9757 0.0118; 0.2525 0.5033 0.2336", "Zr": "0.0094 0.0231 0.5113; 0.9897 0.2528 0.2443; 0.0012 0.2668 0.7683; 0.9980 0.5215 0.0207; 0.9894 0.4970 0.5025; 0.9860 0.7483 0.2860; 0.0281 0.7482 0.7665; 0.2551 0.0274 0.2728; 0.2436 0.0109 0.7556; 0.2274 0.2292 0.0031; 0.2347 0.2792 0.5016; 0.2545 0.5005 0.7666; 0.2677 0.7485 0.0110; 0.2410 0.7648 0.5000; 0.4938 0.0044 0.0259; 0.4992 0.9931 0.5306; 0.5020 0.2452 0.2891; 0.4962 0.2580 0.7712; 0.5176 0.5147 0.0065; 0.4975 0.4999 0.5100; 0.4970 0.7443 0.2827; 0.5001 0.7398 0.7554; 0.7409 0.9985 0.2743; 0.7524 0.0271 0.7749; 0.7316 0.2435 0.0319; 0.7533 0.2445 0.5157; 0.7446 0.4991 0.2696; 0.7479 0.5003 0.7550; 0.7527 0.7577 0.0338; 0.7703 0.7697 0.5509", "O": "0.1295 0.1207 0.1438; 0.1068 0.1442 0.3859; 0.1497 0.1418 0.6322; 0.1015 0.1221 0.8751; 0.1004 0.3731 0.1192; 0.1246 0.3905 0.3863; 0.1038 0.3961 0.6352; 0.1514 0.3592 0.8723; 0.1196 0.7085 0.1385; 0.0925 0.6477 0.4192; 0.1656 0.6483 0.6586; 0.1323 0.6106 0.9007; 0.1370 0.8893 0.3629; 0.1100 0.8910 0.6277; 0.1616 0.8636 0.8789; 0.3583 0.1336 0.4105; 0.4059 0.1047 0.6680; 0.3451 0.1013 0.9070; 0.3778 0.1638 0.1507; 0.3896 0.3776 0.3914; 0.3522 0.3564 0.6507; 0.3965 0.3648 0.9199; 0.4000 0.6377 0.1360; 0.3651 0.6431 0.4132; 0.4064 0.5975 0.6569; 0.3761 0.6183 0.8907; 0.3291 0.9058 0.1294; 0.3908 0.8906 0.3869; 0.3626 0.8604 0.6419; 0.4349 0.8574 0.9049; 0.6248 0.1206 0.1555; 0.6074 0.1125 0.4018; 0.6448 0.1396 0.6488; 0.5928 0.1364 0.9021; 0.5802 0.3762 0.1499; 0.6410 0.3630 0.3994; 0.6033 0.3873 0.6544; 0.6519 0.3899 0.8994; 0.6471 0.6215 0.1326; 0.5967 0.6003 0.3703; 0.6461 0.6322 0.6271; 0.6328 0.6413 0.8831; 0.5941 0.8753 0.1593; 0.6437 0.8600 0.4108; 0.6182 0.8867 0.6644; 0.7000 0.9169 0.9324; 0.8648 0.1310 0.1475; 0.8567 0.1237 0.3929; 0.8974 0.1264 0.6406; 0.8436 0.1760 0.8787; 0.8451 0.3791 0.1255; 0.8835 0.3767 0.3766; 0.8530 0.3760 0.6295; 0.9099 0.4338 0.8664; 0.8903 0.6135 0.1634; 0.8427 0.6293 0.4036; 0.9014 0.6269 0.6533; 0.8579 0.8685 0.1697; 0.8951 0.8783 0.4273; 0.8669 0.8745 0.7008; 0.8987 0.6961 0.9190"}}, "notes_on_the_results": {"doubts": ["Of the Hf and Zr that could have eight bonds in the tetragonal cell, fewer keep them in r²SCAN (48%) than in r²SCAN+rVV10 (85%). So that cell has distorted there, and part of the difference between the functionals is one of structure."]}, "run_times": ["one phase's search with PET-MAD, and its r²SCAN+rVV10 relaxations in our DFT code, 20 runs (93 atoms): 736 to 10,394 s each on 8 vCPUs (AMD EPYC, AMD EPYC 9755, Intel Xeon).", "tighter r²SCAN+rVV10 relaxations of the phases in our DFT code, 11 runs (93 atoms): 53 to 102 s each on 8 vCPUs (AMD EPYC 9755).", "r²SCAN+rVV10 single points in our DFT code, with a search for lower electronic states and Bader charges (93 atoms): 1,454 s on 8 vCPUs (AMD EPYC 9755).", "the phases, bands and saddle relaxed again in r²SCAN, in our DFT code, with steps from PET-MAD (93 atoms): 291 s on 8 vCPUs (AMD EPYC 9755).", "tighter r²SCAN relaxations of the phases in our DFT code (93 atoms): 235 s on 8 vCPUs (AMD EPYC 9755).", "r²SCAN single points in our DFT code, with a search for lower electronic states (93 atoms): 313 s on 8 vCPUs (AMD EPYC 9755).", "the phases, bands and saddle relaxed again in PBEsol, in our DFT code, with steps from PET-MAD (93 atoms): 160 s on 8 vCPUs (AMD EPYC 9755).", "tighter PBEsol relaxations of the phases in our DFT code (93 atoms): 121 s on 8 vCPUs (AMD EPYC 9755).", "PBEsol single points in our DFT code, with a search for lower electronic states (93 atoms): 76 s on 8 vCPUs (AMD EPYC 9755).", "the phases, bands and saddle relaxed again in LDA, in our DFT code, with steps from PET-MAD (93 atoms): 178 s on 8 vCPUs (AMD EPYC 9755).", "tighter LDA relaxations of the phases in our DFT code (93 atoms): 113 s on 8 vCPUs (AMD EPYC 9755).", "LDA single points in our DFT code, with a search for lower electronic states (93 atoms): 77 s on 8 vCPUs (AMD EPYC 9755).", "HSE06 single points in our DFT code, with a search for lower electronic states (93 atoms): 26 s on one H100.", "r²SCAN+rVV10 single points in our DFT code, with a search for lower electronic states, 2 runs (93 atoms): 183 to 228 s each on 8 vCPUs (AMD EPYC 9755)."]}